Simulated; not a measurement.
{"material": "amorphous SiO₂/largely crystalline HfO₂ with an oxide layer of 50% V and 50% Zr", "family": "dipole layers between amorphous silica and largely crystalline hafnia", "design": {"dopant": "V", "codopant": "Zr", "share": 50}, "added_cations_1e14_per_cm2": {"V": 3.63, "Zr": 3.63}, "method": "Learned potentials made this structure. NEP89 quenched the two films, and PET-MAD relaxed them, and then, with every mass set to 25 u, melted the middle of the stack at 5000 K, held it at 3200 K for 4.5 ps, cooled it to 1400 K in 9 ps and then to 100 K, and relaxed it. r²SCAN at 500 eV (PAW, Γ point, dipole correction) then relaxed it for up to 12 steps, towards 0.12 eV/Å. Atoms tagged 0 stayed where the potentials put them, and those tagged 2 moved as one body. The undoped stacks' and crystalline oxides' values were calculated beforehand in the DFT code, with the same PAW files. A threshold shift is the vacuum step of a blank, which is the same stack with a layer of HfO₂, less this stack's.", "check_against_measurements": "This method missed its check: for six elements, differences between mean shifts were 0.32 V off, where 0.25 was allowed and predicting no change gives 0.44. That supports a large change's direction, and not its size. The other quantities are unchecked. No measured shift was compared for V. No measured shift was compared for Zr.", "limits": "There is no silicon channel, gate metal or fixed charge, and the layer was put at the interface by hand. The potentials have no explicit long-range electrostatics. PET-MAD's energies favour large dipoles more than r²SCAN's do, so it probably exaggerates differences between layers. The slab's free faces can set its gap. The melt's height is fixed by an assumed volume for each oxide, which the added thickness mostly repeats.", "note": "This is one small glass. Its step scatters from glass to glass by 0.6 to 1.2 V, depending on the layer, so only the mean of many is a prediction. A state's shares are as the DFT code divides it among the atoms, and another division would give other shares.", "zero_of_the_shifts": "The blank only adds HfO₂ to HfO₂, which should shift nothing, yet its vacuum step lies 0.26 ± 0.05 V from that of the stack with no layer, for an unknown cause. So the zero of these shifts is unsure by about that much, and those from the blank were mostly more negative than the measured ones. This layer's mean shift is negative from the blank and positive from the stack with no layer, so the calculation doesn't show which way it moves a threshold.", "threshold_shift_of_all_cells_V": {"mean": -0.211, "standard_error": 0.069, "cells": 127, "mean_from_the_stack_with_no_layer": 0.052}, "r2SCAN": {"vacuum_step_hafnia_less_silica_eV": -2.0, "slab_gap_eV": 2.05, "highest_filled_state_shares": {"Si": 0.0, "O": 0.95, "Hf": 0.03, "V": 0.01, "Zr": 0.01}, "lowest_empty_state_shares": {"Si": 0.0, "O": 0.25, "Hf": 0.04, "V": 0.72, "Zr": 0.0}, "threshold_shift_V": 1.148, "largest_force_left_eV_per_angstrom": 0.502, "dopants": {"V": {"effective_coordination_number": 4.01, "oxygen_bond_angstrom": 1.753, "share_of_its_oxygens_on_Si": 0.0, "share_of_its_oxygens_on_Hf": 0.75}, "Zr": {"effective_coordination_number": 4.79, "oxygen_bond_angstrom": 2.058, "share_of_its_oxygens_on_Si": 0.16, "share_of_its_oxygens_on_Hf": 0.58}}, "Si_O_Si_bridges": 44, "oxygens_on_one_Si": 8, "O_O_bonds": 0}, "structure_from_the_learned_potentials": {"cell_angstrom": [10.5, 10.5, 30.0], "elements": "Si O Si O O O O O O Si O O O O Si Si O Si O Si O O O O Si O Si Si O O Si O O Si Si Si O O O Si O Si O O O Si Si Si Si O O O O O O O O O O O Si Si O O Si O O Si O O O O O O O Hf Hf O O Hf O O O Hf O O Hf O Hf O O Hf O Hf O O Hf Hf O O Hf O O Hf O O O O Hf Hf Hf O O O O O Hf O Hf O O O O O O O O Hf Hf O O O Hf Hf Hf O O O O O O Hf Hf O O V O O O O O O V Zr O V O O Zr O O O O Zr O V O O Zr O", "tags": "00010100001101010001111001111001111101100101001000011001000111011110001111212111112121212121211111221211212122221112212222211211122122121222122211111111111111111111111111", "positions_angstrom": [[9.522, 5.212, 6.586], [1.116, 10.161, 7.796], [8.882, 2.516, 6.579], [2.746, 9.392, 11.761], [2.77, 6.05, 5.754], [8.159, 3.825, 13.037], [8.828, 3.955, 5.802], [6.67, 3.954, 9.152], [2.35, 8.626, 5.871], [1.227, 9.735, 6.207], [1.315, 7.394, 12.73], [10.025, 5.499, 12.544], [7.623, 1.512, 6.312], [4.44, 8.467, 10.056], [9.323, 7.994, 6.526], [3.32, 4.434, 9.354], [2.025, 3.406, 5.491], [4.542, 7.228, 9.037], [2.175, 1.933, 7.542], [3.772, 9.851, 10.592], [7.733, 0.473, 10.84], [0.937, 1.752, 9.852], [2.159, 2.377, 12.328], [5.944, 7.46, 8.218], [6.15, 8.318, 6.838], [4.998, 0.232, 11.22], [10.393, 7.007, 12.134], [9.733, 8.108, 9.577], [2.968, 0.22, 9.482], [8.635, 5.38, 7.954], [1.447, 2.0, 6.084], [6.686, 9.143, 12.197], [6.187, 2.463, 11.121], [7.604, 8.184, 13.067], [9.286, 4.223, 11.9], [1.316, 2.826, 11.029], [1.71, 0.561, 5.364], [4.22, 3.121, 9.591], [6.73, 6.853, 13.23], [3.375, 7.465, 6.322], [9.518, 6.581, 5.743], [6.491, 0.224, 11.884], [7.717, 8.217, 6.418], [4.188, 5.786, 9.714], [3.365, 7.484, 7.947], [2.111, 4.739, 6.467], [2.712, 8.229, 12.892], [8.258, 4.146, 8.929], [6.875, 0.624, 7.478], [3.033, 4.495, 7.763], [9.944, 7.774, 8.032], [4.563, 2.102, 13.717], [10.36, 3.064, 11.715], [5.924, 9.937, 6.93], [8.842, 2.826, 8.177], [10.05, 9.705, 9.941], [4.935, 7.755, 5.867], [0.576, 4.932, 6.966], [10.242, 9.147, 5.837], [0.002, 7.068, 10.508], [8.427, 9.979, 9.818], [5.761, 2.695, 9.576], [5.98, 1.523, 8.471], [8.126, 8.346, 9.885], [5.162, 6.422, 13.55], [8.75, 4.524, 10.416], [9.139, 7.938, 12.595], [1.67, 0.915, 8.694], [10.326, 1.927, 6.207], [8.086, 10.448, 8.323], [1.995, 4.143, 10.28], [4.018, 7.283, 12.765], [2.206, 4.028, 17.86], [10.056, 6.419, 18.804], [1.41, 4.641, 24.632], [7.397, 0.48, 15.315], [8.415, 6.086, 23.102], [5.15, 4.927, 12.902], [6.848, 0.77, 18.902], [9.894, 7.538, 20.458], [4.274, 3.633, 19.682], [1.388, 0.997, 20.943], [6.658, 2.25, 22.626], [3.119, 2.214, 20.535], [1.403, 2.197, 24.569], [8.078, 8.684, 19.957], [3.159, 3.493, 24.208], [1.286, 6.482, 20.916], [6.66, 3.5, 24.212], [10.236, 1.195, 18.876], [4.913, 9.892, 24.628], [3.921, 0.436, 17.158], [10.157, 7.493, 22.611], [5.037, 7.341, 17.009], [8.404, 6.28, 21.025], [4.867, 1.204, 21.006], [10.305, 2.334, 20.496], [8.622, 10.374, 18.836], [6.663, 10.22, 22.815], [8.416, 9.898, 24.626], [6.121, 3.229, 12.94], [3.163, 4.964, 22.816], [8.661, 6.036, 15.344], [6.63, 7.26, 20.331], [10.16, 10.219, 22.805], [8.454, 10.047, 16.898], [3.158, 2.243, 22.62], [4.932, 6.681, 15.13], [4.913, 0.834, 23.106], [10.163, 8.747, 24.194], [1.411, 0.831, 23.093], [10.152, 2.247, 22.614], [3.242, 3.627, 15.244], [10.477, 8.404, 15.905], [4.554, 2.557, 17.279], [8.411, 2.205, 24.578], [4.913, 6.082, 23.105], [0.522, 0.73, 14.425], [3.164, 8.745, 24.198], [6.673, 7.498, 22.62], [3.166, 7.491, 22.616], [3.165, 10.216, 22.808], [4.907, 4.644, 24.636], [4.795, 5.31, 17.505], [4.948, 6.254, 21.056], [1.412, 7.45, 24.564], [6.846, 7.927, 16.975], [3.402, 7.368, 20.323], [8.598, 7.848, 16.031], [8.423, 7.454, 24.576], [6.662, 4.971, 22.823], [6.07, 3.634, 15.06], [8.411, 0.838, 23.1], [1.412, 6.078, 23.098], [6.632, 1.967, 20.41], [4.906, 2.2, 24.582], [8.479, 1.228, 20.922], [4.918, 7.451, 24.575], [8.412, 4.648, 24.633], [10.162, 4.965, 22.812], [7.2, 3.668, 19.623], [6.668, 8.748, 24.204], [10.158, 3.494, 24.204], [1.414, 9.892, 24.619], [1.566, 9.933, 17.618], [8.281, 4.78, 18.85], [4.003, 9.021, 16.904], [7.824, 8.977, 14.509], [2.939, 1.057, 18.906], [0.244, 3.618, 14.811], [2.729, 1.042, 15.746], [5.554, 0.818, 15.927], [1.454, 10.255, 19.254], [1.302, 9.781, 15.478], [1.551, 3.551, 20.514], [4.664, 2.716, 15.301], [8.304, 2.131, 15.506], [6.853, 1.007, 13.282], [1.682, 2.35, 14.289], [7.194, 6.119, 18.783], [10.435, 9.352, 19.678], [5.053, 7.993, 19.26], [9.777, 4.09, 19.701], [8.881, 4.029, 15.159], [8.532, 4.248, 17.318], [3.912, 4.0, 18.013], [2.477, 9.176, 20.043], [2.612, 8.911, 14.335], [1.154, 5.18, 19.242], [2.728, 6.401, 18.806]]}, "structure_after_r2SCAN": {"cell_angstrom": [10.5, 10.5, 30.0], "elements": "Si O Si O O O O O O Si O O O O Si Si O Si O Si O O O O Si O Si Si O O Si O O Si Si Si O O O Si O Si O O O Si Si Si Si O O O O O O O O O O O Si Si O O Si O O Si O O O O O O O Hf Hf O O Hf O O O Hf O O Hf O Hf O O Hf O Hf O O Hf Hf O O Hf O O Hf O O O O Hf Hf Hf O O O O O Hf O Hf O O O O O O O O Hf Hf O O O Hf Hf Hf O O O O O O Hf Hf O O V O O O O O O V Zr O V O O Zr O O O O Zr O V O O Zr O", "tags": "00010100001101010001111001111001111101100101001000011001000111011110001111212111112121212121211111221211212122221112212222211211122122121222122211111111111111111111111111", "positions_angstrom": [[9.522, 5.212, 6.586], [1.116, 10.161, 7.796], [8.882, 2.516, 6.579], [2.74, 9.255, 11.767], [2.77, 6.05, 5.754], [8.181, 3.69, 13.037], [8.828, 3.955, 5.802], [6.67, 3.954, 9.152], [2.35, 8.626, 5.871], [1.227, 9.735, 6.207], [1.316, 7.279, 12.739], [10.026, 5.408, 12.533], [7.623, 1.512, 6.312], [4.461, 8.464, 10.052], [9.323, 7.994, 6.526], [3.315, 4.437, 9.353], [2.025, 3.406, 5.491], [4.542, 7.228, 9.037], [2.175, 1.933, 7.542], [3.738, 9.803, 10.609], [7.669, 0.38, 10.862], [0.968, 1.753, 9.864], [2.255, 2.397, 12.33], [5.944, 7.46, 8.218], [6.15, 8.318, 6.838], [4.947, 0.175, 11.285], [10.39, 6.916, 12.122], [9.728, 8.084, 9.579], [2.945, 0.188, 9.512], [8.635, 5.38, 7.954], [1.447, 2.0, 6.084], [6.652, 9.015, 12.227], [6.15, 2.453, 11.122], [7.589, 8.036, 13.057], [9.298, 4.124, 11.893], [1.358, 2.814, 11.053], [1.71, 0.561, 5.364], [4.212, 3.118, 9.57], [6.727, 6.693, 13.19], [3.375, 7.465, 6.322], [9.518, 6.581, 5.743], [6.442, 0.08, 11.9], [7.717, 8.217, 6.418], [4.186, 5.787, 9.717], [3.365, 7.484, 7.947], [2.111, 4.739, 6.467], [2.744, 8.061, 12.868], [8.258, 4.146, 8.929], [6.875, 0.624, 7.478], [3.033, 4.495, 7.763], [9.944, 7.774, 8.032], [4.441, 2.069, 13.922], [10.391, 2.986, 11.733], [5.924, 9.937, 6.93], [8.842, 2.826, 8.177], [10.026, 9.683, 9.958], [4.935, 7.755, 5.867], [0.576, 4.932, 6.966], [10.242, 9.147, 5.837], [-0.0, 7.034, 10.5], [8.406, 9.942, 9.811], [5.753, 2.701, 9.568], [5.98, 1.523, 8.471], [8.114, 8.309, 9.868], [5.167, 6.262, 13.534], [8.764, 4.46, 10.423], [9.121, 7.831, 12.573], [1.67, 0.915, 8.694], [10.326, 1.927, 6.207], [8.086, 10.448, 8.323], [2.002, 4.147, 10.296], [4.029, 7.084, 12.7], [1.778, 3.744, 17.728], [9.589, 6.113, 18.67], [0.99, 4.335, 24.529], [7.512, 0.303, 15.274], [7.995, 5.78, 22.999], [5.154, 4.732, 12.992], [6.289, 0.319, 18.825], [9.495, 7.215, 20.359], [3.786, 3.372, 19.471], [1.011, 0.716, 20.85], [6.238, 1.944, 22.523], [2.743, 1.964, 20.404], [0.984, 1.891, 24.466], [7.679, 8.357, 19.966], [2.739, 3.187, 24.105], [0.845, 6.149, 20.823], [6.24, 3.194, 24.11], [9.896, 0.856, 18.828], [4.493, 9.586, 24.526], [4.195, 0.253, 17.384], [9.737, 7.187, 22.508], [5.078, 7.125, 17.0], [7.999, 5.925, 20.918], [4.463, 0.942, 20.918], [9.925, 2.045, 20.4], [8.246, 10.053, 18.886], [6.243, 9.914, 22.712], [7.996, 9.592, 24.523], [6.127, 3.053, 12.98], [2.743, 4.658, 22.714], [8.886, 5.844, 15.292], [6.23, 6.91, 20.289], [9.74, 9.913, 22.702], [8.284, 9.846, 16.93], [2.738, 1.937, 22.518], [4.95, 6.508, 15.109], [4.493, 0.528, 23.003], [9.743, 8.441, 24.092], [0.991, 0.525, 22.991], [9.732, 1.941, 22.512], [3.439, 3.461, 15.764], [10.461, 8.444, 15.694], [4.68, 2.344, 17.453], [7.991, 1.899, 24.475], [4.493, 5.776, 23.002], [0.884, 0.653, 14.353], [2.744, 8.439, 24.096], [6.253, 7.192, 22.517], [2.747, 7.185, 22.513], [2.745, 9.91, 22.705], [4.487, 4.338, 24.534], [4.36, 5.192, 17.495], [4.525, 5.93, 20.961], [0.993, 7.144, 24.461], [6.934, 7.595, 16.973], [2.996, 7.07, 20.202], [8.691, 7.635, 16.001], [8.003, 7.148, 24.474], [6.242, 4.665, 22.72], [6.275, 3.37, 15.149], [7.991, 0.532, 22.997], [0.992, 5.772, 22.995], [6.208, 1.666, 20.26], [4.486, 1.894, 24.479], [8.047, 0.9, 20.76], [4.498, 7.145, 24.472], [7.992, 4.342, 24.53], [9.742, 4.659, 22.709], [6.888, 3.276, 19.377], [6.248, 8.442, 24.102], [9.738, 3.188, 24.101], [0.994, 9.586, 24.516], [1.303, 9.543, 17.614], [7.933, 4.508, 18.701], [4.167, 8.886, 16.876], [7.803, 8.784, 14.518], [2.672, 0.716, 18.836], [0.481, 3.446, 14.833], [2.925, 0.793, 15.968], [5.723, 0.761, 15.962], [1.116, 9.961, 19.182], [1.51, 9.665, 15.462], [1.132, 3.254, 20.385], [4.909, 2.484, 15.538], [8.562, 1.885, 15.343], [6.759, 0.899, 13.285], [2.029, 2.234, 14.349], [6.713, 5.76, 18.699], [10.047, 8.992, 19.554], [4.7, 7.688, 19.194], [9.376, 3.795, 19.61], [9.092, 3.822, 15.083], [8.3, 4.048, 17.164], [3.519, 3.783, 17.725], [2.082, 8.881, 20.056], [2.756, 8.689, 14.338], [0.749, 4.878, 19.104], [2.23, 6.177, 18.705]]}, "run_times": ["melt and quench of 2 cells with the learned potential PET-MAD, 64 runs (170 atoms): 2,926 to 6,431 s each on 4 vCPUs (AMD EPYC, Intel Xeon).", "r²SCAN relaxation, 128 runs (170 atoms): 110 to 1,240 s each on 16 vCPUs (AMD EPYC, Intel Xeon).", "HSE06 single point, 3 runs (170 atoms): 637 to 2,384 s each on 16 vCPUs (AMD EPYC, Intel Xeon)."]}